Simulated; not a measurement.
{"formula": "NaIn2PaBr8", "space_group": "P2/m", "property": "orbital make-up of the electronic states", "method": {"name": "r²SCAN+rVV10, with Löwdin's projections of the states", "program": "our DFT code", "known_error": "In our tests on 61 crystals, our DFT code and VASP agreed within 0.05 eV on a centre and 1 point on a share nine times in ten, but another choice of orbitals often changes a share by 10 to 60% of itself, and typically moves a centre by 0.1 eV, or by 0.3 for an early metal's d and 0.7 for a metal's p."}, "notes": ["Our DFT code projects the states on free atoms' orbitals, made orthogonal by Löwdin's method, and our own script averages over energy, so counts and shares are approximate.", "A shell's centre is the mean energy of the middle 80% of its filled states, over all its element's atoms, and its marks are the means around their 10% and 90% points. Its count includes its share of the bonds, so a formally empty shell has one too.", "Energies are from the valence-band top, and states are counted down to −12 eV, or −17 for In 5s, In 5p, Pa 6d and Br 4p. A shell may have gaps between its marks, so its centre is a mean and needn't be a level. Weight in a distant band can pull a mark far out, and the centre too.", "In reality the 5f states of Pa are much changed by spin–orbit coupling and by correlation, which are left out, so their figures are only a rough guide.", "The shares of the highest filled and the lowest empty state are means over any states that are degenerate with them. Those within 0.3 eV can differ, since a flatter band nearby can outweigh that state.", "The rest of the states lies in shells that aren't named, such as most elements' outer s, or in no orbital, as between the atoms. Most metals' empty p shells aren't projected on, so their neighbours' counts and shares take in part of that weight.", "The d shell of Pa is wide enough to take in part of the neighbours' states, so its weight in the filled states can be too high.", "These states are calculated without spin–orbit coupling, which would split Br 4p and In 5p.", "The remaining notes are on the crystal's structure and ground state.", "Few compounds of Pa have been made, so a missing competing phase is likelier than usual.", "Where empty 5f levels set the gap, that in r²SCAN+rVV10 can be far narrower than a hybrid functional's, and we haven't tested it against measurement.", "With spin–orbit coupling a gap in r²SCAN+rVV10 is usually too narrow, so it needn't be nearer the real one than the gap without."], "values": {"filled_shells": {"In 5s": {"electrons_per_atom": 1.9, "centre_eV": -2.6, "lower_mark_eV": -5.1, "upper_mark_eV": -0.3}, "In 5p": {"electrons_per_atom": 0.9, "centre_eV": null, "lower_mark_eV": null, "upper_mark_eV": -1.2}, "Pa 6d": {"electrons_per_atom": 2.6, "centre_eV": null, "lower_mark_eV": null, "upper_mark_eV": -3.2}, "Pa 5f": {"electrons_per_atom": 1.7, "centre_eV": -2.72, "lower_mark_eV": -3.4, "upper_mark_eV": -0.5}, "Br 4p": {"electrons_per_atom": 5.3, "centre_eV": -3.07, "lower_mark_eV": -4.5, "upper_mark_eV": -1.8}}, "shares_within_0.3_eV_of_the_valence_band_top_percent": {"Br 4p": 44, "In 5s": 41, "Pa 5f": 7, "In 5p": 5, "Pa 6d": 1, "the rest": 2}, "shares_within_0.3_eV_of_the_conduction_band_bottom_percent": {"Pa 5f": 93, "Br 4p": 6, "the rest": 1}, "shares_of_the_highest_filled_state_percent": {"Br 4p": 50, "In 5s": 45, "In 5p": 3, "Pa 6d": 1, "the rest": 1}, "shares_of_the_lowest_empty_state_percent": {"Pa 5f": 100}}, "structure": {"cell": {"a": 6.828, "b": 8.527, "c": 7.433, "beta": 90.65}, "sites": [["Na", "1a", 0, 0, 0], ["In", "2l", 0.5, 0.2409, 0.5], ["Pa", "1b", 0, 0.5, 0], ["Br", "2m", 0.2547, 0, 0.3294], ["Br", "2n", 0.1823, 0.5, 0.3207], ["Br", "4o", 0.2478, 0.2711, 0.8793]], "relaxed_in": "r²SCAN+rVV10", "starting_structure": "a calculated one from the Alexandria database"}, "ground_state": {"method": "r²SCAN+rVV10", "program": "our DFT code", "energy_above_hull_meV_per_atom": 83, "magnetic_order": "none"}, "notes_on_the_results": {"notes": ["Part of In 5p lies far down, among the s bands, which pull its lower mark down to −14.9 eV, and can pull its centre too, which comes out at −4.89 eV, so neither is given as a value.", "Part of Pa 6d lies far down, among the s bands, which pull its lower mark down to −15.6 eV, and can pull its centre too, which comes out at −5.73 eV, so neither is given as a value."]}, "run_times": {"this_property": ["Our DFT code, r²SCAN+rVV10 single point with density of states (12 atoms, 80 k-points, 448-point k-mesh for the density of states): 63 s on 16 vCPUs (Intel Xeon)."]}}